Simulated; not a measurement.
{"material": "amorphous Tb₀.₆Si₀.₄O₁.₇ on 4H-SiC", "family": "amorphous insulators on GaN and silicon carbide", "design": {"channel": "4H-SiC", "host": "Tb", "guest": "Si", "share": 0.4, "nitrogen": 0}, "what": "one cell of amorphous Tb₀.₆Si₀.₄O₁.₇", "formula": "Tb24O68Si16", "method": "Quenched from the melt with the learned potential PET-MAD, which also gave the vibrations, and relaxed with its cell in r²SCAN (our DFT code). The gap with vibrations is from one snapshot, so its difference from the gap at rest is noisy. A gap is at Γ. It passes over one filled level for every 20 anions, and up to as many empty ones that are spread over fewer than ten atoms. The optical permittivity is from r²SCAN in VASP.", "check_against_measurements": {"summary": "Barriers for holes were compared with 18 photoemission values from three groups, mostly of simple oxides on GaN. A change of insulator within one group's values was 0.63 eV off, against 1.03 eV for predicting no change, but among the metal oxides alone it was hardly better than predicting no change. Barriers for electrons failed the same check (1.6 eV off, no better than no change), and oxynitrides, the interface's own dipole and the other properties are unchecked.", "properties": {"barrier for holes": {"bar": "missed, with an error in a change of 0.63 eV, where 0.5 was allowed and predicting no change gives 1.03", "least_change_taken_as_resolved": "0.65 eV"}}, "failed": {"barrier for electrons": "an error in a change of 1.63 eV, against a bar of 0.50 and 1.60 for predicting no change"}}, "known_limit": "Against 12 measured cases on GaN and SiC, ten of this method's conduction edges were within about 0.8 eV, as often high as low. MgO's was about 3 eV too low, and that of an oxide of Al and Ti 1.5 eV too high. So a change in the barrier for electrons between insulators was no better than predicting none. Where our DFT code holds a lanthanide's 4f shell in the core, it uses pslibrary's PAW files with an added f projector. That projector was set by agreement with VASP, so a repeat in VASP isn't wholly independent.", "caveats": ["The learned potential treated Tb as Y. DFT has Tb with its 4f shell in the core, so the edges leave out any 4f levels.", "By our own rule, a cell is partly crystallised if its cations' strongest Bragg peak is over half a perfect crystal's. Glassy ones have 0.15 to 0.4 of it, and some lie between.", "The hybrid's gaps of these glasses can miss those of real films by about 2 eV either way. Silica's is 9.9 eV against a measured 8.9 (Afanas'ev and Stesmans, 2000), and MgO's barriers on GaN are 2.3 eV for holes and 0.1 for electrons, against a measured 1.2 and 2.8 (Supardan and colleagues, 2019)."], "quench_ps": 13.8, "partly_crystallised": false, "density_g_cm3": 5.449, "optical_permittivity_zz": 2.962, "gap_ev": {"r2scan": 4.315, "hse06": 5.324, "dielectric_dependent_pbe0": 6.856, "dielectric_dependent_pbe0_with_vibrations": 6.578}, "cations": {"Si": {"anions_around": 4.0, "median_bond_angstrom": 1.63}, "Tb": {"anions_around": 6.208, "median_bond_angstrom": 2.333}}, "largest_force_left_ev_angstrom": 0.047, "structure_from_learned_potential": {"lattice_angstrom": [[11.816, 0.0, 0.0], [0.0, 11.816, 0.0], [0.0, 0.0, 11.816]], "sites_fractional": [["O", 0.1549, 0.4924, 0.7276], ["O", 0.6686, 0.3596, 0.2021], ["O", 0.0213, 0.6732, 0.2087], ["O", 0.9123, 0.3556, 0.8029], ["O", 0.988, 0.0435, 0.7753], ["O", 0.1519, 0.1612, 0.7013], ["Tb", 0.4452, 0.9253, 0.4847], ["Tb", 0.9858, 0.8466, 0.0921], ["Tb", 0.5978, 0.1392, 0.5701], ["O", 0.7122, 0.844, 0.8448], ["Tb", 0.7816, 0.4087, 0.9482], ["O", 0.0675, 0.8421, 0.9349], ["O", 0.2992, 0.4485, 0.3732], ["Tb", 0.8034, 0.3469, 0.4513], ["Tb", 0.3588, 0.7824, 0.1972], ["O", 0.8443, 0.2355, 0.0097], ["Si", 0.6263, 0.93, 0.188], ["Tb", 0.0048, 0.4903, 0.2216], ["O", 0.8322, 0.9399, 0.6742], ["O", 0.6303, 0.7019, 0.9929], ["Si", 0.9359, 0.7848, 0.5304], ["Si", 0.1215, 0.0608, 0.7938], ["Tb", 0.2536, 0.8376, 0.9115], ["O", 0.0452, 0.1414, 0.205], ["O", 0.1116, 0.3246, 0.9632], ["O", 0.2835, 0.1195, 0.251], ["Si", 0.0778, 0.7431, 0.3133], ["O", 0.3609, 0.5837, 0.6913], ["O", 0.6764, 0.8317, 0.2644], ["O", 0.4444, 0.7647, 0.3731], ["Si", 0.599, 0.6122, 0.0885], ["O", 0.4468, 0.0251, 0.6505], ["O", 0.9102, 0.2639, 0.5993], ["O", 0.4338, 0.7776, 0.8086], ["Tb", 0.5977, 0.1895, 0.2945], ["O", 0.692, 0.0486, 0.2106], ["Si", 0.7148, 0.8046, 0.9758], ["O", 0.312, 0.2595, 0.0647], ["O", 0.7696, 0.0587, 0.5148], ["Si", 0.4201, 0.4466, 0.3093], ["O", 0.6476, 0.0868, 0.8477], ["O", 0.2856, 0.2926, 0.8366], ["O", 0.858, 0.459, 0.1139], ["Tb", 0.2434, 0.2964, 0.2474], ["Tb", 0.7198, 0.1067, 0.0281], ["Si", 0.4449, 0.697, 0.6964], ["Si", 0.2499, 0.3301, 0.9618], ["O", 0.2744, 0.9031, 0.0888], ["O", 0.3061, 0.4575, 0.9783], ["O", 0.2008, 0.7194, 0.7708], ["Tb", 0.3767, 0.0607, 0.0872], ["O", 0.4473, 0.3159, 0.2759], ["Tb", 0.1003, 0.3332, 0.7707], ["Tb", 0.5447, 0.9296, 0.7875], ["O", 0.5126, 0.2245, 0.7322], ["O", 0.1751, 0.468, 0.1544], ["O", 0.6258, 0.2949, 0.9237], ["O", 0.2611, 0.94, 0.4688], ["O", 0.8622, 0.2291, 0.3252], ["O", 0.8092, 0.8297, 0.4846], ["O", 0.5081, 0.6737, 0.1695], ["O", 0.0625, 0.3303, 0.3132], ["Tb", 0.3493, 0.1288, 0.7657], ["Si", 0.6223, 0.2178, 0.8117], ["O", 0.5011, 0.5315, 0.3766], ["O", 0.9094, 0.7118, 0.6422], ["O", 0.6629, 0.9117, 0.0499], ["O", 0.2074, 0.9581, 0.7574], ["O", 0.1537, 0.0944, 0.9211], ["Tb", 0.6058, 0.6865, 0.3362], ["O", 0.3905, 0.4868, 0.1746], ["Si", 0.2815, 0.5308, 0.0934], ["Tb", 0.9476, 0.0762, 0.5871], ["O", 0.6453, 0.2739, 0.4566], ["O", 0.7263, 0.2547, 0.7243], ["Tb", 0.3323, 0.6303, 0.4555], ["O", 0.6199, 0.9123, 0.5921], ["O", 0.7753, 0.5532, 0.8491], ["O", 0.4047, 0.0122, 0.8986], ["O", 0.2125, 0.713, 0.3292], ["Tb", 0.1635, 0.016, 0.3362], ["O", 0.8443, 0.7755, 0.0031], ["O", 0.4876, 0.9351, 0.1868], ["Si", 0.7568, 0.4628, 0.2088], ["O", 0.5928, 0.4937, 0.0253], ["Tb", 0.906, 0.8852, 0.8379], ["O", 0.8284, 0.482, 0.3257], ["O", 0.6952, 0.5879, 0.1912], ["O", 0.5382, 0.1666, 0.1026], ["O", 0.0221, 0.8932, 0.5532], ["O", 0.9989, 0.7176, 0.4251], ["Tb", 0.1957, 0.8391, 0.6111], ["Si", 0.7518, 0.93, 0.5643], ["Tb", 0.0045, 0.1572, 0.0232], ["Si", 0.9945, 0.2071, 0.3167], ["O", 0.2799, 0.6634, 0.0709], ["Si", 0.2205, 0.6053, 0.6975], ["O", 0.5216, 0.0785, 0.4195], ["O", 0.0413, 0.1287, 0.4232], ["O", 0.7923, 0.4443, 0.621], ["O", 0.8998, 0.0009, 0.0094], ["O", 0.3852, 0.7722, 0.5927], ["Tb", 0.5022, 0.3419, 0.0725], ["Si", 0.8363, 0.3349, 0.6925], ["O", 0.1888, 0.6497, 0.5688], ["Tb", 0.7515, 0.6172, 0.6953], ["O", 0.0653, 0.874, 0.2694], ["O", 0.5723, 0.6629, 0.6633]]}, "structure_after_r2scan": {"lattice_angstrom": [[11.557, 0.289, 0.138], [0.289, 11.851, 0.102], [0.138, 0.102, 11.917]], "sites_fractional": [["O", 0.1299, 0.5035, 0.7223], ["O", 0.6665, 0.3574, 0.1835], ["O", 0.0203, 0.6806, 0.2155], ["O", 0.8948, 0.3485, 0.8015], ["O", 0.983, 0.0124, 0.7912], ["O", 0.123, 0.1559, 0.7122], ["Tb", 0.4614, 0.9139, 0.4787], ["Tb", 0.9661, 0.8552, 0.1021], ["Tb", 0.5888, 0.1369, 0.5663], ["O", 0.7164, 0.8182, 0.8175], ["Tb", 0.7784, 0.4113, 0.9524], ["O", 0.0679, 0.8465, 0.9532], ["O", 0.3042, 0.4529, 0.3767], ["Tb", 0.7747, 0.3609, 0.4576], ["Tb", 0.3628, 0.7808, 0.1976], ["O", 0.8431, 0.2397, 0.0021], ["Si", 0.6383, 0.9164, 0.1671], ["Tb", 0.0036, 0.5, 0.2411], ["O", 0.8414, 0.9357, 0.6749], ["O", 0.6266, 0.7071, 0.9779], ["Si", 0.9497, 0.7875, 0.5333], ["Si", 0.109, 0.0552, 0.8115], ["Tb", 0.25, 0.8211, 0.9267], ["O", 0.0676, 0.1802, 0.2278], ["O", 0.1009, 0.3407, 0.9657], ["O", 0.2942, 0.1137, 0.2522], ["Si", 0.0834, 0.7473, 0.3132], ["O", 0.3364, 0.5964, 0.7257], ["O", 0.7014, 0.8091, 0.2265], ["O", 0.4627, 0.7548, 0.3689], ["Si", 0.5972, 0.6088, 0.0644], ["O", 0.4337, 0.0167, 0.6463], ["O", 0.9027, 0.2727, 0.5928], ["O", 0.417, 0.7866, 0.8082], ["Tb", 0.601, 0.179, 0.2871], ["O", 0.6956, 0.0324, 0.1999], ["Si", 0.7207, 0.7987, 0.9517], ["O", 0.3042, 0.2595, 0.0631], ["O", 0.7719, 0.0639, 0.5213], ["Si", 0.4233, 0.4424, 0.3041], ["O", 0.6551, 0.0829, 0.8389], ["O", 0.2754, 0.2972, 0.8365], ["O", 0.8776, 0.4347, 0.1282], ["Tb", 0.2419, 0.2923, 0.2515], ["Tb", 0.7269, 0.1048, 0.0189], ["Si", 0.4351, 0.6917, 0.7103], ["Si", 0.2417, 0.3359, 0.9623], ["O", 0.2821, 0.904, 0.0864], ["O", 0.3033, 0.4578, 0.9801], ["O", 0.1494, 0.731, 0.7712], ["Tb", 0.3827, 0.0596, 0.0846], ["O", 0.4459, 0.3109, 0.2681], ["Tb", 0.0882, 0.3398, 0.7753], ["Tb", 0.5457, 0.929, 0.7845], ["O", 0.503, 0.2158, 0.7316], ["O", 0.1711, 0.4719, 0.1591], ["O", 0.6235, 0.2923, 0.9131], ["O", 0.2731, 0.9349, 0.4616], ["O", 0.8642, 0.2519, 0.3355], ["O", 0.8225, 0.8366, 0.4848], ["O", 0.5111, 0.666, 0.1577], ["O", 0.0659, 0.351, 0.3487], ["Tb", 0.338, 0.1263, 0.769], ["Si", 0.6184, 0.2132, 0.8048], ["O", 0.5144, 0.5197, 0.361], ["O", 0.9203, 0.7136, 0.6457], ["O", 0.6691, 0.9106, 0.0244], ["O", 0.2119, 0.9607, 0.7765], ["O", 0.1412, 0.1053, 0.9296], ["Tb", 0.6253, 0.6669, 0.3093], ["O", 0.3901, 0.4882, 0.1723], ["Si", 0.2779, 0.5321, 0.0942], ["Tb", 0.9495, 0.0816, 0.6067], ["O", 0.6259, 0.2723, 0.449], ["O", 0.7154, 0.2529, 0.7087], ["Tb", 0.3392, 0.6306, 0.453], ["O", 0.6262, 0.9143, 0.5943], ["O", 0.8024, 0.5637, 0.8607], ["O", 0.4164, 0.0246, 0.8984], ["O", 0.2215, 0.7105, 0.3241], ["Tb", 0.1642, 0.0193, 0.3394], ["O", 0.8543, 0.7773, 0.9796], ["O", 0.4976, 0.9226, 0.1779], ["Si", 0.7573, 0.4531, 0.2006], ["O", 0.5808, 0.4951, 0.0], ["Tb", 0.9472, 0.8261, 0.808], ["O", 0.7898, 0.4973, 0.3255], ["O", 0.7067, 0.5763, 0.1488], ["O", 0.5432, 0.1646, 0.0988], ["O", 0.0359, 0.8913, 0.5584], ["O", 0.0096, 0.7168, 0.4281], ["Tb", 0.2168, 0.855, 0.6194], ["Si", 0.7612, 0.9338, 0.5677], ["Tb", 0.0063, 0.1733, 0.0502], ["Si", 0.001, 0.2303, 0.3427], ["O", 0.277, 0.665, 0.0677], ["Si", 0.1948, 0.6173, 0.7017], ["O", 0.5268, 0.0696, 0.4132], ["O", 0.0434, 0.1354, 0.438], ["O", 0.7747, 0.4533, 0.6288], ["O", 0.906, 0.0241, 0.0644], ["O", 0.3966, 0.7607, 0.5926], ["Tb", 0.4982, 0.3414, 0.064], ["Si", 0.8239, 0.3369, 0.6892], ["O", 0.1937, 0.666, 0.5717], ["Tb", 0.7511, 0.6284, 0.7115], ["O", 0.07, 0.8787, 0.272], ["O", 0.564, 0.6416, 0.6927]]}, "run_times": ["r²SCAN and HSE06 on the channel's crystal in our DFT code (8 atoms): 8 s on 16 vCPUs (Intel Xeon).", "melt, quench and vibrations of the glass with PET-MAD, 6 runs (108 atoms): 1,714 to 2,424 s each on 4 vCPUs (AMD EPYC).", "r²SCAN relaxation of the glass in our DFT code, 6 runs (108 atoms): 284 to 584 s each on 16 vCPUs (Intel Xeon).", "levels of the glass in our DFT code, once with HSE06 and twice with dielectric-dependent PBE0, 6 runs (108 atoms): 328 to 396 s each on 16 vCPUs (Intel Xeon).", "melt and quench of the insulator on the channel with PET-MAD, 10 runs (280 atoms): 717 to 1,621 s each on 16 vCPUs (AMD EPYC, Intel Xeon).", "r²SCAN relaxation of the stack in our DFT code, 10 runs (376 atoms): 238 to 366 s each on 16 vCPUs (Intel Xeon)."]}